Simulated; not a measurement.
{"formula": "LuCo3B2", "space_group": "P6/mmm", "property": "relaxed structure and ground state", "method": {"name": "LDA", "program": "dft", "in_general": "The crystal is relaxed with density functional theory in a plane-wave PAW code, using LDA, the local density approximation, with spin. DFT starts from a learned potential's guess (PET-MAD or PET-OMat) where that lies near the starting structure, and from the starting structure too where the guess goes far. A few collinear magnetic orders are tried wherever a moment survives, and the relaxation keeps the starting symmetry unless such an order lowers it. All this is at 0 K, for perfectly ordered crystals, without zero-point energy, spin–orbit coupling, a Hubbard U or long-range dispersion forces.", "caveats": ["Its PAW files were made for PBE, and in tests two programs' LDA formation energies typically differed by 0.01 eV per atom, and by 0.02 in oxides."]}, "structure": {"cell": {"a": 4.846, "c": 2.947}, "sites": [["Lu", "1a", 0, 0, 0], ["Co", "3g", 0.5, 0, 0.5], ["B", "2c", "1/3", "2/3", 0]], "relaxed_in": "LDA", "starting_structure": "a measured one from the Crystallography Open Database", "before_relaxation": {"space_group": "P6/mmm", "cell": {"a": 4.959, "c": 3.035}, "sites": [["Lu", "1a", 0, 0, 0], ["Co", "3g", 0.5, 0, 0.5], ["B", "2c", "1/3", "2/3", 0]]}}, "values": {"volume_Å3_per_atom": 9.99, "density_g_per_cm3": 10.35, "formation_energy_eV_per_atom": -0.639, "band_gap_eV": 0.0, "magnetic_order": "none"}, "measured": ["Measured at an unlisted temperature: a = 4.959 Å and c = 3.035 Å (Dopovidi Akademii Nauk Ukrains'koi RSR, Seriya A: Fiziko-Tekhnichni ta Matematichni Nauki, page 939, 1969; COD 1510620). The relaxed volume is 7.3% smaller."], "notes_on_the_results": {"notes": ["Relaxed LuCo₃B₂: space group P6/mmm, 6 atoms in the primitive cell, 9.99 Å³ per atom, 10.35 g/cm³", "Neighbours: Lu has 6 B at 2.80 Å, 12 Co at 2.84 Å and 2 Lu at 2.95 Å. Co has 4 B at 2.03 Å, 4 Co at 2.42 Å and 4 Lu at 2.84 Å. B has 6 Co at 2.03 Å and 3 Lu at 2.80 Å [BCo₆Lu₃ tricapped trigonal prism].", "Formation energy: −0.639 eV per atom, from hcp Lu (space group P6_3/mmc), ferromagnetic hcp Co (space group P6_3/mmc) and α-rhombohedral B (space group R-3m).", "Magnetism: no moments. No lower state came from starting with parallel or opposed spins.", "Band gap (LDA): none, so it is a metal. The density of states at the Fermi level, averaged over about 0.1 eV, is 0.45 per eV per atom."]}, "run_times": {"this_calculation": ["LDA single point, 11 runs: from 3 s (6 atoms, 200 k-points, spin-polarised) to 20 s (12 atoms, 384 k-points, spin-polarised, light settings) on 4 vCPUs (AMD EPYC), summing to 90 s.", "LDA relaxation, 2 runs (6 atoms): 7 s (832 k-points, 6 steps) and 13 s (1,700 k-points, 5 steps) on 4 vCPUs.", "LDA single point with band energies (6 atoms, 832 k-points, bands at 296 k-points): 7 s on 4 vCPUs (AMD EPYC).", "Together these used 7.8 vCPU-minutes."]}}